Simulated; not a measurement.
{"material": "amorphous B₄₉C₂₄H₁₇N₁₀ at 2.634 g/cm³", "nominal_atomic_percent": {"B": 49.0, "C": 24.0, "H": 17.0, "N": 10.0}, "how_its_cells_were_made": "Learned potentials (NEPs) cooled 6 melts of about 113 atoms (starting temperature 3500 to 4000 K) at 34 to 490 K/ps, at the stated density. Of several coolings of each, the amorphous one of lowest energy was annealed by the learned potential PET-MAD. The amorphous ones were 6 from NEP89. VASP, in r²SCAN+rVV10 without spin, then relaxed each glass's atoms at 0 K. Springs hindered gas molecules from forming while it was hot. The density is an input. So fast a quench leaves far more dangling bonds than a real film has, and the composition may really crystallise or unmix.", "cell": "Number 4 of 6. One cell's values scatter about the glass's.", "atoms_in_the_cell": {"B": 54, "C": 27, "H": 19, "N": 11}, "structure": {"method": "A learned potential's quench, last relaxed in r²SCAN+rVV10 by our DFT code.", "cubic_cell_side_angstrom": 8.801, "positions_angstrom": {"B": [[4.78, 8.16, 1.38], [1.47, 8.21, 2.42], [6.96, 4.69, 3.77], [3.63, 5.22, 6.94], [2.88, 8.72, 3.3], [2.5, 1.25, 4.34], [3.38, 7.9, 0.3], [5.49, 4.36, 0.66], [1.19, 1.44, 6.8], [1.51, 6.52, 2.24], [7.09, 6.1, 0.41], [7.87, 8.51, 6.52], [2.6, 0.04, 1.48], [2.16, 8.36, 4.92], [4.53, 8.53, 2.98], [8.46, 4.71, 5.98], [4.71, 5.06, 4.95], [3.6, 0.0, 6.5], [3.69, 2.33, 1.25], [0.24, 3.69, 7.76], [5.77, 2.95, 5.07], [5.7, 0.27, 7.91], [3.81, 1.43, 5.44], [7.56, 7.7, 0.83], [5.92, 7.05, 3.8], [5.11, 2.71, 7.3], [6.57, 4.28, 7.43], [3.59, 3.95, 5.73], [8.61, 1.58, 2.11], [6.53, 0.81, 3.81], [2.12, 5.02, 0.02], [7.58, 6.31, 2.0], [3.64, 7.32, 5.74], [7.82, 8.05, 2.55], [3.5, 1.43, 8.49], [0.17, 0.62, 8.29], [1.41, 1.8, 8.58], [4.16, 1.2, 3.59], [7.03, 0.63, 1.24], [1.55, 6.05, 5.38], [8.49, 4.99, 1.19], [1.99, 2.76, 1.39], [2.77, 3.78, 7.63], [6.98, 2.29, 0.06], [2.02, 3.77, 4.59], [5.37, 7.1, 6.45], [0.11, 3.98, 2.59], [3.21, 3.84, 0.69], [3.67, 7.33, 4.04], [4.07, 3.77, 2.86], [1.61, 7.64, 0.82], [7.37, 2.03, 6.51], [3.09, 5.95, 3.33], [6.07, 2.6, 2.22]], "C": [[3.65, 5.97, 1.83], [4.54, 2.36, 2.6], [1.46, 2.86, 7.42], [8.61, 4.87, 3.79], [6.04, 5.37, 8.37], [3.96, 2.84, 8.36], [0.94, 2.69, 2.56], [6.06, 8.52, 0.53], [8.44, 7.41, 5.74], [7.78, 3.58, 6.88], [4.92, 6.65, 4.96], [3.36, 4.49, 4.04], [2.63, 6.33, 0.74], [8.23, 1.53, 0.55], [4.26, 4.66, 1.58], [0.26, 7.9, 8.77], [1.51, 2.41, 3.99], [2.49, 1.38, 0.84], [4.49, 2.69, 5.85], [0.54, 4.9, 8.66], [6.87, 1.87, 4.95], [0.2, 5.73, 2.52], [0.86, 4.74, 4.97], [4.93, 6.07, 7.57], [0.95, 7.39, 5.0], [7.84, 6.11, 6.2], [2.35, 0.79, 5.92]], "H": [[4.5, 6.71, 1.8], [2.26, 6.77, 7.14], [4.45, 6.73, 8.33], [6.1, 0.15, 5.89], [0.27, 5.73, 8.03], [7.71, 2.37, 4.45], [7.76, 7.76, 4.95], [7.94, 3.93, 1.6], [1.93, 6.29, 3.44], [0.62, 7.2, 4.0], [6.69, 3.64, 2.98], [7.61, 6.23, 7.24], [5.49, 3.92, 7.02], [5.65, 5.48, 2.44], [0.25, 0.37, 3.77], [0.31, 7.26, 7.91], [6.86, 5.98, 5.75], [4.52, 0.4, 5.63], [0.63, 2.2, 4.61]], "N": [[8.48, 0.98, 6.79], [6.24, 1.77, 7.64], [4.0, 0.16, 7.94], [2.69, 6.27, 6.35], [6.28, 3.21, 0.91], [6.28, 8.32, 6.68], [6.43, 5.9, 2.94], [5.97, 4.32, 4.79], [0.2, 0.15, 2.78], [6.81, 8.15, 3.62], [6.98, 1.46, 2.53]]}}, "density": {"method": "It's an input.", "g_per_cm3": 2.63}, "pressure": {"method": "The static pressure at that density, in r²SCAN+rVV10 by our DFT code.", "known_error": "It was within 1.5 GPa of VASP's in 19 films. It depends on the quench, and isn't a prediction of a deposited film's stress.", "caution": "Some of these results are doubtful; see the notes after them.", "gpa": 16.2, "notes_on_the_results": {"caution": ["At this density the quenched network is strongly compressed, so the values below aren't those of a film that is free of stress."]}}, "thermal_conductivity": {"method": "Calculated by the harmonic theory of Allen and Feldman, in r²SCAN+rVV10 without spin, by our plane-wave PAW DFT code. That relaxed the cell's atoms again at its volume, to 0.003 eV/Å, and found its force constants by perturbation theory, at 500 eV and the k-point (¼, ¼, ¼). They were interpolated to 4×4×4 wavevectors, with the long-ranged forces of the Born charges. A mode's diffusivity sums its couplings to the others by the heat flux, and we gave that sum's delta function a Gaussian's standard deviation of 2.5 meV, which is four spacings of the lower half of the modes. The modes have Bose–Einstein statistics, and the structure is frozen at every temperature. Anharmonicity, the long free paths of sound waves, any electrons' heat and a film's interfaces are left out.", "known_error": "It failed its check, and can read far too low. For 17 films of silicon nitride, silicon and carbon at room temperature, it gave a median 0.7 of the measured value, and 0.4 to 1.0 for eight in ten. It told them apart no better than one constant does. Hydrogenated silicon came out at a third of the measured value, and a bulk diamond-like carbon at under a tenth. Three carbon films read 0.8 to 1.5 at room temperature, and 0.4 to 0.9 at 100 K.", "cautions": ["Some of these results are doubtful; see the notes after them."], "at_300_k_w_per_m_k": 1.83, "along_x_y_and_z_at_300_k_w_per_m_k": [1.74, 2.08, 1.67], "by_temperature_w_per_m_k": {"100 K": 0.469, "150 K": 0.873, "200 K": 1.25, "250 K": 1.57, "300 K": 1.83, "400 K": 2.2, "500 K": 2.44, "600 K": 2.59}, "notes_on_the_results": {"cautions": ["In this cell, halving or doubling the Gaussian changes the value at 300 K by 11%.", "In this cell, halving or doubling the Gaussian changes the value at 100 K by 35%."]}}, "dielectric_response": {"method": "Perturbation theory in r²SCAN+rVV10 by our DFT code, on a shifted 2×2×2 mesh, with the ions' part from the harmonic modes at Γ. One soft mode can dominate that part in a cell.", "known_error": "These weren't checked against measurements, and defect levels in a quenched cell's gap can inflate them. In 16 cells the electronic constant was a median 7% above that of a method in VASP, and the static one 11%.", "electronic_dielectric_constant": 9.21, "static_dielectric_constant": 14.4, "mean_born_charges_e": {"B": 1.15, "C": -1.41, "H": 0.04, "N": -2.23}}, "run_times": ["r²SCAN+rVV10 relaxation, perturbation theory with a field and Allen–Feldman sums in our DFT code (111 atoms): 413 s on 16 vCPUs (AMD EPYC)."]}